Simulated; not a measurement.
{"formula": "C13H15ClN2O", "space_group": "P2_1", "property": "band gap", "method": {"name": "HSE06, without phonons or spin–orbit coupling, but for the values that name the coupling", "program": "dft", "known_error": ""}, "notes": ["Coordinates of k are in the reciprocal axes of the conventional cell."], "structure": {"cell": {"a": 8.603, "b": 6.962, "c": 9.528, "beta": 94.45}, "sites": [["C", "2a", 0.015, 0, 0.1721], ["C", "2a", 0.0356, 0.138, 0.626], ["C", "2a", 0.0672, 0.1572, 0.785], ["C", "2a", 0.12, 0.3575, 0.8357], ["C", "2a", 0.3113, 0.3596, 0.2717], ["C", "2a", 0.3413, 0.3134, 0.0143], ["C", "2a", 0.3679, 0.8109, 0.6714], ["C", "2a", 0.3767, 0.3797, 0.4071], ["C", "2a", 0.395, 0.7578, 0.0446], ["C", "2a", 0.4032, 0.3184, 0.1593], ["C", "2a", 0.4331, 0.7949, 0.8114], ["C", "2a", 0.4479, 0.2808, 0.9137], ["C", "2a", 0.4621, 0.8545, 0.5663], ["H", "2a", 0.0003, -0.0088, 0.5983], ["H", "2a", 0.037, 0.6191, 0.1615], ["H", "2a", 0.0571, 0.734, 0.416], ["H", "2a", 0.0832, 0.9824, 0.2731], ["H", "2a", 0.092, 0.964, 0.0887], ["H", "2a", 0.1455, 0.7091, 0.8728], ["H", "2a", 0.1109, 0.3232, 0.0534], ["H", "2a", 0.1406, 0.1689, 0.5721], ["H", "2a", 0.1573, 0.0545, 0.8223], ["H", "2a", 0.2082, 0.4129, 0.7691], ["H", "2a", 0.1864, 0.3769, 0.2524], ["H", "2a", 0.2431, 0.7928, 0.6505], ["H", "2a", 0.3061, 0.4166, 0.4924], ["H", "2a", 0.3141, 0.7296, 0.1243], ["H", "2a", 0.4113, 0.2711, 0.8029], ["O", "2a", 0.0316, 0.695, 0.84], ["N", "2a", 0.1891, 0.3509, 0.9802], ["N", "2a", 0.3333, 0.7636, 0.9132], ["Cl", "2a", 0.3805, 0.8814, 0.3952]], "relaxed_in": "r²SCAN+rVV10", "starting_structure": "a measured one from the Crystallography Open Database"}, "values": {"band_gap_eV": 3.47, "gap_type": "direct", "valence_top_at": "zone-boundary point k = (0.5, 0, −0.5)", "conduction_bottom_at": "zone-boundary point k = (0.5, 0, −0.5)", "least_direct_gap_eV": 3.47, "band_gap_with_spin_orbit_eV": 3.47}, "ground_state": {"method": "r²SCAN+rVV10", "program": "dft", "energy_above_hull_meV_per_atom": 192, "band_gap_eV": 2.75, "magnetic_order": "none"}, "notes_on_the_results": {"notes": ["Spin–orbit coupling doesn't change the gap in r²SCAN on this structure, and so is taken not to change HSE06's."]}, "run_times": {"this_property": ["HSE06 single point (64 atoms, 16 k-points): 37 s on 32 vCPUs (Intel Xeon).", "r²SCAN single point, 2 runs (64 atoms): 9 s (16 k-points) and 19 s (72 k-points) on 16 vCPUs (AMD EPYC).", "r²SCAN single point with band energies, 2 runs (64 atoms, 16 k-points): 14 s (bands at 24 k-points) and 26 s (bands at 70 k-points) on 16 vCPUs (AMD EPYC).", "r²SCAN+SOC single point with band energies (64 atoms, 16 k-points, with a search for the band edges over many further k-points): 1.9 min on 16 vCPUs (AMD EPYC).", "Together these used 68 vCPU-minutes.", "Of these, the runs added for a study of the band edges with spin–orbit coupling (methods run: r²SCAN, r²SCAN+SOC) used 48 vCPU-minutes.", "A calculation may also rest on runs that weren't added for it."]}}